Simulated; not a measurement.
{"material": "AlN with In on 12.5% of the cation sites and Gd on 12.5% of the cation sites, stress-free", "wanted": "its permittivity, stiffness and piezoelectric constants", "series": ["AlN with 6 X on cation sites and 6 Gd on cation sites, in a cell of 48 formula units, stress-free: the element X changes", "AlN with 6 In on cation sites and 6 X on cation sites, in a cell of 48 formula units, stress-free: the element X changes", "AlN with n In on cation sites and n Gd on cation sites, in a cell of 48 formula units, stress-free: the number n changes"], "method": "Plane-wave PAW DFT in our DFT code, at 0 K, in a neutral periodic cell of 48 formula units, Al36In6Gd6N48, with a smooth cutoff centred at 570 eV (510 in HSE06). Structures were searched with the learned potential PET-MAD, and relaxed on the forces of r²SCAN+rVV10. The cations are in one fixed quasi-random arrangement. The cell's a and c are relaxed, and it keeps its hexagonal shape. The 4f shell of Gd is held in the core. Values in r²SCAN, PBEsol, LDA and HSE06 are each relaxed again in that functional, on its own lattice. Gaps are between the last filled and the first empty level on four k-points that include Γ, after a search for lower electronic states. Optical permittivities and Born charges are by perturbation theory, on k-points that our DFT code refines. The ions' harmonic response, the stiffness and the Berry phases are by finite differences on the k-point (¼, ¼, ¼), and in HSE06 on those four points.", "definitions": "Permittivities are relative and at fixed strain, stiffnesses are at fixed field, and piezoelectric constants are the proper ones. All are those of one domain, with no part from moving walls, hopping defects or a change of phase. Axis 3 is c, from a cation to the anion that it bonds along c, and the tensors are averaged about it. d33f = e33/C33 and e31f = e31 − e33·C13/C33 are a clamped film's, kt² = e33²/(e33² + ε₀·ε33·C33), and the sound speed is the longitudinal one at open circuit. The effective polar frequency is that at which one vibration with all the Born charges' strength would give the ions' part of the permittivity. The shifts are means along axis 3, for a field or a strain along it, and linearity is tested only there. Coordinations are Hoppe's effective ones.", "known_errors": ["Mean errors of r²SCAN+rVV10 against measurements at room temperature, with marks that were set beforehand: undoped wurtzites' stiffness, 5% on 15 values (mark 10%); undoped wurtzites' piezoelectric constants, 17% on 6 values (mark 20%); undoped wurtzites' static permittivity, 8% on 5 values (mark 15%); AlScN's stiffness, 5% on 14 values (mark 10%) and 8% on 6 changes with doping (mark 50%); AlScN's piezoelectric constants e, 10% on 11 values (mark 20%) and 22% on 2 changes with doping (mark 50%); AlScN's piezoelectric constants d, 13% on 7 values (mark 30%); d33 in wurtzite alloys other than AlScN, 57% on 4 values (mark 30%), which misses; their gain in d33, 37% on 6 changes with doping (mark 50%); AlN alloys' coupling, 36% on 7 values (mark 30%) and 65% on 2 changes with doping (mark 50%), which misses; AlN alloys' sound speed, 6% on 5 values (mark 7%) and 20% on 3 changes with doping (mark 50%); AlN alloys' static permittivity, 19% on 8 values (mark 20%); wurtzites' optical permittivity, 12% on 11 values (mark 10%) and 37% on 5 changes with doping (mark 50%), which misses.", "For AlN and its alloys alone, the sizes were off by these amounts: static permittivity −35 to +15% (9 values); constants e −13 to +24% (14 values); constants d −22 to +28% (9 values); coupling −4 to +94% (7 values); stiffness −16 to +14% (19 values); optical permittivity −6 to −3% (3 values).", "Most alloys' measured values are films' or resonators', and laboratories differ by up to about half, so that error may not all be the method's. Strained films, GaN's piezoelectric constants and hosts other than AlN, GaN and ZnO weren't checked against measurements.", "Against denser k-meshes, in three alloys, the semilocal permittivities, stiffnesses and e33 moved by 0.2% at most, and the shears' e by under 2%.", "In 8 polar cells VASP, along our DFT code's patterns of shifts, differed on average by 12.6% in the ions' part of ε33, 1.2% in e33 and 0.3% in C33.", "In 12 nitride alloys, the standard deviation between two or three quasi-random arrangements was 0 to 8% in e33, 1 to 12% in d33f and 0 to 5% in ε33."], "phases": {"wurtzite": {"static_permittivity_33": {"r²SCAN+rVV10": 11.46, "r²SCAN": 11.51, "PBEsol": 12.15, "LDA": 11.84, "HSE06": 11.33}, "static_permittivity_11": {"r²SCAN+rVV10": 9.47, "r²SCAN": 9.49, "PBEsol": 10.03, "LDA": 9.81, "HSE06": 9.3}, "optical_permittivity_33": {"r²SCAN+rVV10": 5.16, "r²SCAN": 5.14, "PBEsol": 5.65, "LDA": 5.54, "HSE06": 4.95}, "optical_permittivity_11": {"r²SCAN+rVV10": 4.99, "r²SCAN": 4.97, "PBEsol": 5.44, "LDA": 5.35, "HSE06": 4.79}, "e33_C_per_m2": {"r²SCAN+rVV10": 1.59, "r²SCAN": 1.53, "PBEsol": 1.63, "LDA": 1.69, "HSE06": 1.58}, "e31_C_per_m2": {"r²SCAN+rVV10": -0.66, "r²SCAN": -0.63, "PBEsol": -0.67, "LDA": -0.7, "HSE06": -0.65}, "e15_C_per_m2": {"r²SCAN+rVV10": -0.41, "r²SCAN": -0.39, "PBEsol": -0.42, "LDA": -0.45, "HSE06": -0.4}, "d33_pm_per_V": {"r²SCAN+rVV10": 8.1, "r²SCAN": 7.8, "PBEsol": 9.1, "LDA": 9.1, "HSE06": 8.1}, "d31_pm_per_V": {"r²SCAN+rVV10": -3.6, "r²SCAN": -3.4, "PBEsol": -4.1, "LDA": -4.1, "HSE06": -3.6}, "d15_pm_per_V": {"r²SCAN+rVV10": -4.7, "r²SCAN": -4.4, "PBEsol": -5.2, "LDA": -5.3, "HSE06": -4.5}, "d33f_pm_per_V": {"r²SCAN+rVV10": 5.35, "r²SCAN": 5.19, "PBEsol": 5.88, "LDA": 5.82, "HSE06": 5.35}, "e31f_C_per_m2": {"r²SCAN+rVV10": -1.27, "r²SCAN": -1.21, "PBEsol": -1.33, "LDA": -1.39, "HSE06": -1.26}, "thickness_coupling_kt2_percent": {"r²SCAN+rVV10": 7.7, "r²SCAN": 7.2, "PBEsol": 8.2, "LDA": 8.6, "HSE06": 7.8}, "C33_GPa": {"r²SCAN+rVV10": 296, "r²SCAN": 295, "PBEsol": 276, "LDA": 290, "HSE06": 295}, "C11_GPa": {"r²SCAN+rVV10": 308, "r²SCAN": 307, "PBEsol": 289, "LDA": 303, "HSE06": 309}, "C12_GPa": {"r²SCAN+rVV10": 132, "r²SCAN": 129, "PBEsol": 127, "LDA": 134, "HSE06": 130}, "C13_GPa": {"r²SCAN+rVV10": 114, "r²SCAN": 111, "PBEsol": 111, "LDA": 118, "HSE06": 113}, "C44_GPa": {"r²SCAN+rVV10": 88, "r²SCAN": 88, "PBEsol": 81, "LDA": 84, "HSE06": 89}, "sound_speed_along_c_km_per_s": {"r²SCAN+rVV10": 8.17, "r²SCAN": 8.16, "PBEsol": 7.93, "LDA": 8.04, "HSE06": 8.16}, "gap_eV": {"r²SCAN+rVV10": 3.02, "r²SCAN": 3.03, "PBEsol": 2.5, "LDA": 2.67, "HSE06": 3.81}, "lattice_constants_A": {"r²SCAN+rVV10": [3.246, 5.165], "r²SCAN": [3.252, 5.175], "PBEsol": [3.251, 5.17], "LDA": [3.225, 5.128], "HSE06": [3.249, 5.162]}, "what_explains_them_in_r²SCAN+rVV10": {"c_over_a": 1.591, "mean_u": 0.3837, "least_and_most_buckling_of_a_column_A": [0.31, 0.72], "volume_per_cation_site_A3": 23.57, "density_g_per_cm3": 4.808, "by_element": {"Al": {"coordination": 4.0, "bond_A": 1.91, "bader_charge_e": 2.49, "born_charge_11_33_e": [2.6, 2.71], "shift_against_N_pm_per_MV_per_cm": 0.24, "shift_against_N_pm_per_percent_of_strain": 0.78}, "Gd": {"coordination": 4.0, "bond_A": 2.233, "bader_charge_e": 1.86, "born_charge_11_33_e": [3.19, 3.31], "shift_against_N_pm_per_MV_per_cm": 0.4, "shift_against_N_pm_per_percent_of_strain": 2.38}, "In": {"coordination": 4.0, "bond_A": 2.141, "bader_charge_e": 1.54, "born_charge_11_33_e": [2.7, 3.04], "shift_against_N_pm_per_MV_per_cm": 0.39, "shift_against_N_pm_per_percent_of_strain": 1.64}, "N": {"coordination": 3.6, "bond_A": 1.937, "bader_charge_e": -2.29, "born_charge_11_33_e": [-2.68, -2.83]}}, "largest_shear_stress_that_the_held_shape_leaves_GPa": 0.9, "effective_polar_frequency_11_33_per_cm": [580, 514], "ions'_part_of_the_permittivity_33": {"linear": 6.3, "between fields of ±1 MV/cm": 6.3}, "with_the_ions_clamped": {"e33_C_per_m2": -0.57, "C33_GPa": 402}, "ions'_part_of_e33_C_per_m2": {"linear": 2.15, "between strains of ±0.5%": 2.15}}}}, "changes": {"from": "AlN, stress-free", "the wurtzite phase's static permittivity along c": {"r²SCAN+rVV10": 2.31, "r²SCAN": 2.34, "PBEsol": 2.36, "LDA": 2.31, "HSE06": 2.18, "methods_agree_on_the_sign": "yes"}, "the wurtzite phase's e33, in C/m²": {"r²SCAN+rVV10": 0.08, "r²SCAN": 0.07, "PBEsol": 0.04, "LDA": 0.05, "HSE06": 0.05, "methods_agree_on_the_sign": "yes"}, "the wurtzite phase's d33 with its plane clamped, in pm/V": {"r²SCAN+rVV10": 1.43, "r²SCAN": 1.38, "PBEsol": 1.4, "LDA": 1.39, "HSE06": 1.33, "methods_agree_on_the_sign": "yes"}, "the wurtzite phase's thickness coupling kt², in %": {"r²SCAN+rVV10": 0.9, "r²SCAN": 0.8, "PBEsol": 0.6, "LDA": 0.7, "HSE06": 0.7, "methods_agree_on_the_sign": "yes"}, "the wurtzite phase's C33, in GPa": {"r²SCAN+rVV10": -88, "r²SCAN": -89, "PBEsol": -78, "LDA": -81, "HSE06": -86, "methods_agree_on_the_sign": "yes"}}, "r²SCAN+rVV10_structure_of_the_wurtzite_phase": {"cell_A": [[9.739, 0.0, 0.0], [0.0, 11.246, 0.0], [0.0, 0.0, 10.33]], "fractional_positions": {"Al": "0.9986 0.0086 0.9965; 0.1560 0.2525 0.0029; 0.9966 0.1600 0.2479; 0.1622 0.4100 0.2419; 0.9910 0.0028 0.5011; 0.1478 0.2523 0.4955; 0.9941 0.1682 0.7492; 0.1528 0.4136 0.7562; 0.9975 0.4990 0.9929; 0.0058 0.6746 0.2560; 0.1584 0.9259 0.2617; 0.9914 0.4977 0.5054; 0.1564 0.7577 0.5049; 0.9871 0.6628 0.7430; 0.1562 0.9231 0.7448; 0.3268 0.1740 0.2624; 0.5057 0.4033 0.2578; 0.5122 0.2467 0.4894; 0.3318 0.4915 0.0048; 0.5039 0.7516 0.9950; 0.5050 0.9262 0.2586; 0.5077 0.7547 0.5119; 0.5065 0.9156 0.7459; 0.8386 0.2440 0.9922; 0.6743 0.1560 0.2635; 0.6770 0.9954 0.5007; 0.8342 0.2493 0.5069; 0.6784 0.1595 0.7386; 0.8374 0.4154 0.7512; 0.6654 0.5046 0.9930; 0.8349 0.7477 0.9912; 0.8449 0.9185 0.2511; 0.6764 0.5013 0.5119; 0.8336 0.7506 0.5065; 0.6757 0.6715 0.7522; 0.8391 0.9160 0.7460", "Gd": "0.1433 0.7543 0.9954; 0.5137 0.2524 0.0105; 0.3360 0.6678 0.2414; 0.3255 0.4935 0.4916; 0.8427 0.4108 0.2443; 0.6726 0.6740 0.2449", "In": "0.3316 0.0012 0.0086; 0.3337 0.0002 0.4931; 0.3263 0.1670 0.7421; 0.5058 0.4135 0.7437; 0.3304 0.6711 0.7531; 0.6771 0.9922 0.0009", "N": "0.0022 0.0029 0.1866; 0.1563 0.2460 0.1903; 0.9916 0.1636 0.4362; 0.1292 0.4069 0.4233; 0.9948 0.0069 0.6857; 0.1430 0.2581 0.6814; 0.0001 0.1699 0.9363; 0.1606 0.4151 0.9426; 0.0280 0.5213 0.1750; 0.1527 0.7699 0.2119; 0.9953 0.6636 0.4447; 0.1433 0.9171 0.4437; 0.9984 0.4993 0.6908; 0.1417 0.7590 0.6947; 0.9686 0.6477 0.9210; 0.1511 0.9381 0.9245; 0.3310 0.0067 0.2231; 0.5057 0.2364 0.2290; 0.3254 0.1910 0.4463; 0.5301 0.4101 0.4410; 0.3329 0.9803 0.6985; 0.5189 0.2354 0.6747; 0.3157 0.1807 0.9479; 0.5001 0.4368 0.9437; 0.3369 0.4642 0.1942; 0.5028 0.7829 0.1725; 0.3327 0.6936 0.4647; 0.5216 0.9109 0.4406; 0.3113 0.4890 0.7022; 0.5181 0.7546 0.6944; 0.3445 0.6575 0.9702; 0.4999 0.9058 0.9263; 0.6739 0.9967 0.2094; 0.8302 0.2229 0.1782; 0.6778 0.1597 0.4472; 0.8312 0.4146 0.4628; 0.6734 0.9950 0.6875; 0.8354 0.2514 0.6906; 0.6922 0.1633 0.9180; 0.8318 0.4115 0.9459; 0.6464 0.4874 0.1741; 0.8620 0.7628 0.1756; 0.6683 0.6656 0.4633; 0.8368 0.9118 0.4395; 0.6868 0.5105 0.6960; 0.8337 0.7541 0.6893; 0.6685 0.6707 0.9441; 0.8568 0.9063 0.9304"}}, "run_times": ["one phase's search with PET-MAD, and its r²SCAN+rVV10 relaxations in our DFT code, 2 runs (96 atoms): 186 to 220 s each on 8 vCPUs (Intel Xeon).", "r²SCAN+rVV10 relaxations and responses to fields and strains, for 1 phase, in our DFT code (96 atoms): 1,319 s on 16 vCPUs (Intel Xeon).", "the phases relaxed again in r²SCAN, in our DFT code, with steps from PET-MAD (96 atoms): 42 s on 8 vCPUs (AMD EPYC).", "r²SCAN relaxations and responses to fields and strains, for 1 phase, in our DFT code (96 atoms): 1,740 s on 16 vCPUs (Intel Xeon).", "the phases relaxed again in PBEsol, in our DFT code, with steps from PET-MAD (96 atoms): 67 s on 8 vCPUs (Intel Xeon).", "PBEsol relaxations and responses to fields and strains, for 1 phase, in our DFT code (96 atoms): 1,184 s on 16 vCPUs (Intel Xeon).", "the phases relaxed again in LDA, in our DFT code, with steps from PET-MAD (96 atoms): 42 s on 8 vCPUs (Intel Xeon).", "LDA relaxations and responses to fields and strains, for 1 phase, in our DFT code (96 atoms): 643 s on 16 vCPUs (Intel Xeon).", "HSE06 relaxations and responses to fields and strains, for 1 phase, in our DFT code (96 atoms): 8,738 s on 16 vCPUs (AMD EPYC)."]}